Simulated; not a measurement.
{"formula": "Mg5RhIr2", "space_group": "Pbam", "property": "electric field gradients and quadrupole couplings", "method": {"name": "r²SCAN", "program": "dft", "known_error": "These runs use's own PAW data, which differ from the ground state's."}, "notes": ["The gradients are for atoms at rest. Vzz is the tensor's principal value of largest size. A coupling is the size of eQVzz/h, for the isotope's tabulated quadrupole moment Q (Stone, IAEA, INDC(NDS)-0833, 2021). A site's number counts its element's sites in the structure's order.", "Spin–orbit coupling is left out, which can move the gradients at and beside Ir. In our tests it moved some heavy elements' by next to nothing, and Bi's in Bi₂Se₃ by over half."], "caution": "Some of these results are doubtful; see the notes after them.", "values": {"sites": {"Mg1": {"Vzz_1e21_V_per_m2": 1.67, "asymmetry": 0.07, "isotope": "25Mg", "quadrupole_coupling_size_MHz": 8.05, "highest_NQR_line_MHz": 2.41}, "Mg2": {"Vzz_1e21_V_per_m2": 1.64, "asymmetry": 0.47, "isotope": "25Mg", "quadrupole_coupling_size_MHz": 7.88, "highest_NQR_line_MHz": 2.27}, "Mg3": {"Vzz_1e21_V_per_m2": 1.2, "asymmetry": 0.17, "isotope": "25Mg", "quadrupole_coupling_size_MHz": 5.79, "highest_NQR_line_MHz": 1.73}, "Rh": {"Vzz_1e21_V_per_m2": 8.17, "asymmetry": 0.35}, "Ir": {"Vzz_1e21_V_per_m2": 10.4, "asymmetry": 0.73, "Vzz_axis": "at 41° to its shortest bond (to Mg)", "isotope": "191Ir", "quadrupole_coupling_size_MHz": 206, "highest_NQR_line_MHz": 112}}}, "structure": {"cell": {"a": 5.454, "b": 10.606, "c": 4.369}, "sites": [["Mg", "2a", 0, 0, 0], ["Mg", "4g", 0.1186, 0.2644, 0], ["Mg", "4h", 0.1662, 0.6076, 0.5], ["Rh", "2c", 0, 0.5, 0], ["Ir", "4h", 0.1614, 0.8652, 0.5]], "relaxed_in": "r²SCAN", "starting_structure": "a calculated one from the Alexandria database"}, "ground_state": {"method": "r²SCAN", "program": "dft", "energy_above_hull_meV_per_atom": 53, "magnetic_order": "none"}, "notes_on_the_results": {"notes": ["By Löwdin's projections in the DFT code, Ir's d orbitals hold 8.71 electrons, and dxy + dx²−y² − (dxz + dyz)/2 − dz² is +0.08, with z along the axis of Vzz. These counts move charge from anions to cations, so they compare only between sites with like neighbours, and to about 0.03 electron. A positive imbalance makes Vzz more positive, but uneven p orbitals, which aren't counted, often outweigh it.", "The gradient at Ir is less sure than the known error says.", "At Mg1, Mg2, Mg3 and Rh, a coarser mesh of k-points may change the gradient by up to a quarter, or by 0.04 × 10²¹ V/m² where it is small."]}, "run_times": {"this_property": ["r²SCAN single point with electric field gradients (16 atoms, 792 k-points): 78 s on 4 vCPUs (Intel Xeon).", "r²SCAN single point with electric field gradients on a coarser k-mesh as a check (16 atoms, 378 k-points): 90 s on 4 vCPUs (Intel Xeon).", "r²SCAN single point (16 atoms, 378 k-points): 24 s on 16 vCPUs (Intel Xeon).", "Together these used 18 vCPU-minutes."]}}